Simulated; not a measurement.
{"material": "amorphous Si₀.₈Hf₀.₂O₁.₇₁N₀.₁₉ on GaN", "family": "amorphous insulators on GaN and silicon carbide", "design": {"channel": "GaN", "host": "Si", "guest": "Hf", "share": 0.2, "nitrogen": 0.1}, "what": "one cell of amorphous Si₀.₈Hf₀.₂O₁.₇₁N₀.₁₉", "formula": "Hf8N8O68Si32", "method": "Quenched from the melt with the learned potential PET-MAD, which also gave the vibrations, and relaxed with its cell in r²SCAN (our DFT code). The gap with vibrations is from one snapshot, so its difference from the gap at rest is noisy. A gap is at Γ. It passes over one filled level for every 20 anions, and up to as many empty ones that are spread over fewer than ten atoms. The optical permittivity is from r²SCAN in VASP.", "check_against_measurements": {"summary": "Barriers for holes were compared with 18 photoemission values from three groups, mostly of simple oxides on GaN. A change of insulator within one group's values was 0.63 eV off, against 1.03 eV for predicting no change, but among the metal oxides alone it was hardly better than predicting no change. Barriers for electrons failed the same check (1.6 eV off, no better than no change), and oxynitrides, the interface's own dipole and the other properties are unchecked.", "properties": {"barrier for holes": {"bar": "missed, with an error in a change of 0.63 eV, where 0.5 was allowed and predicting no change gives 1.03", "least_change_taken_as_resolved": "0.65 eV"}}, "failed": {"barrier for electrons": "an error in a change of 1.63 eV, against a bar of 0.50 and 1.60 for predicting no change"}}, "known_limit": "Against 12 measured cases on GaN and SiC, ten of this method's conduction edges were within about 0.8 eV, as often high as low. MgO's was about 3 eV too low, and that of an oxide of Al and Ti 1.5 eV too high. So a change in the barrier for electrons between insulators was no better than predicting none.", "caveats": ["By our own rule, a cell is partly crystallised if its cations' strongest Bragg peak is over half a perfect crystal's. Glassy ones have 0.15 to 0.4 of it, and some lie between.", "The hybrid's gaps of these glasses can miss those of real films by about 2 eV either way. Silica's is 9.9 eV against a measured 8.9 (Afanas'ev and Stesmans, 2000), and MgO's barriers on GaN are 2.3 eV for holes and 0.1 for electrons, against a measured 1.2 and 2.8 (Supardan and colleagues, 2019)."], "quench_ps": 13.8, "partly_crystallised": false, "density_g_cm3": 3.492, "optical_permittivity_zz": 2.577, "gap_ev": {"r2scan": 4.225, "hse06": 5.174, "dielectric_dependent_pbe0": 7.17, "dielectric_dependent_pbe0_with_vibrations": 6.97}, "cations": {"Hf": {"anions_around": 5.25, "median_bond_angstrom": 2.032}, "Si": {"anions_around": 4.031, "median_bond_angstrom": 1.629}}, "largest_force_left_ev_angstrom": 0.049, "structure_from_learned_potential": {"lattice_angstrom": [[11.847, 0.0, 0.0], [0.0, 11.847, 0.0], [0.0, 0.0, 11.847]], "sites_fractional": [["N", 0.4979, 0.6475, 0.4977], ["O", 0.3397, 0.943, 0.8344], ["O", 0.6556, 0.6735, 0.6786], ["O", 0.847, 0.2625, 0.9142], ["Si", 0.1624, 0.6426, 0.9551], ["Si", 0.6606, 0.7792, 0.2166], ["Hf", 0.615, 0.2441, 0.508], ["Si", 0.7831, 0.4185, 0.1732], ["O", 0.4102, 0.2315, 0.8192], ["O", 0.1859, 0.5707, 0.6781], ["O", 0.2258, 0.9918, 0.3797], ["Si", 0.577, 0.264, 0.1314], ["O", 0.651, 0.3961, 0.6185], ["O", 0.9052, 0.7876, 0.9906], ["Hf", 0.7839, 0.1741, 0.7622], ["Si", 0.363, 0.6911, 0.797], ["Hf", 0.5436, 0.5726, 0.8724], ["O", 0.2436, 0.3383, 0.9273], ["O", 0.1384, 0.3921, 0.5543], ["Si", 0.1406, 0.7256, 0.1886], ["O", 0.2281, 0.5751, 0.4575], ["Si", 0.9207, 0.2619, 0.034], ["O", 0.7253, 0.2277, 0.3928], ["Si", 0.7622, 0.6425, 0.7606], ["O", 0.4295, 0.5882, 0.7358], ["O", 0.3335, 0.4463, 0.309], ["Si", 0.274, 0.2405, 0.8296], ["O", 0.86, 0.0359, 0.4375], ["O", 0.5368, 0.5181, 0.2558], ["O", 0.833, 0.3413, 0.7378], ["O", 0.741, 0.5899, 0.4725], ["O", 0.3712, 0.6618, 0.2991], ["O", 0.0158, 0.2118, 0.5697], ["Si", 0.1016, 0.2907, 0.6391], ["O", 0.6392, 0.9087, 0.1927], ["O", 0.5424, 0.4125, 0.8217], ["N", 0.0805, 0.6988, 0.8494], ["O", 0.1859, 0.7296, 0.0606], ["O", 0.7939, 0.7563, 0.1984], ["Si", 0.3137, 0.909, 0.3143], ["Si", 0.9421, 0.3527, 0.8381], ["Si", 0.7847, 0.4181, 0.633], ["O", 0.2085, 0.1447, 0.9088], ["Si", 0.8995, 0.7317, 0.1152], ["N", 0.8241, 0.8077, 0.504], ["O", 0.3478, 0.443, 0.5922], ["O", 0.8463, 0.3947, 0.5111], ["N", 0.5165, 0.3782, 0.4428], ["Si", 0.4623, 0.7193, 0.3838], ["O", 0.057, 0.0212, 0.2299], ["Si", 0.275, 0.5668, 0.3294], ["Si", 0.0371, 0.1577, 0.2002], ["Si", 0.908, 0.9225, 0.4914], ["O", 0.1005, 0.5335, 0.014], ["O", 0.1919, 0.8344, 0.267], ["O", 0.3737, 0.9552, 0.2045], ["O", 0.0097, 0.7619, 0.1914], ["O", 0.5404, 0.9644, 0.7458], ["Si", 0.5035, 0.9818, 0.6126], ["Hf", 0.6563, 0.7425, 0.5221], ["O", 0.9535, 0.5765, 0.4513], ["Si", 0.9666, 0.4981, 0.0251], ["O", 0.8259, 0.5428, 0.6762], ["Si", 0.2753, 0.928, 0.7164], ["O", 0.0208, 0.8889, 0.4133], ["O", 0.8179, 0.4557, 0.3002], ["O", 0.363, 0.9556, 0.6159], ["O", 0.9572, 0.9516, 0.6152], ["Si", 0.5787, 0.5635, 0.1348], ["O", 0.5978, 0.7521, 0.3397], ["N", 0.8677, 0.7325, 0.7594], ["O", 0.7059, 0.5166, 0.1176], ["Si", 0.4688, 0.4099, 0.3133], ["Si", 0.8389, 0.5089, 0.4227], ["O", 0.7048, 0.3071, 0.1594], ["O", 0.3978, 0.8426, 0.3955], ["Hf", 0.5013, 0.4974, 0.5756], ["O", 0.5013, 0.5365, 0.0273], ["N", 0.471, 0.7589, 0.8554], ["O", 0.5198, 0.9582, 0.9642], ["O", 0.9062, 0.5997, 0.0899], ["Si", 0.1399, 0.6921, 0.7169], ["Hf", 0.9147, 0.6845, 0.5771], ["Si", 0.1655, 0.2443, 0.0001], ["Hf", 0.8849, 0.1984, 0.4505], ["Si", 0.2261, 0.4943, 0.5691], ["Si", 0.1064, 0.9445, 0.3272], ["O", 0.9957, 0.9059, 0.8355], ["O", 0.5734, 0.8854, 0.5464], ["O", 0.1524, 0.9836, 0.7081], ["O", 0.578, 0.131, 0.1508], ["Si", 0.5301, 0.2831, 0.8656], ["O", 0.1712, 0.6077, 0.2482], ["O", 0.9381, 0.0998, 0.7708], ["Si", 0.955, 0.7789, 0.8602], ["O", 0.5882, 0.7009, 0.1325], ["N", 0.1436, 0.2186, 0.1332], ["O", 0.2158, 0.2413, 0.7039], ["O", 0.0651, 0.743, 0.6182], ["O", 0.4847, 0.3125, 0.2184], ["Hf", 0.5161, 0.9875, 0.1231], ["O", 0.2636, 0.7732, 0.7216], ["O", 0.5288, 0.1059, 0.5601], ["O", 0.0394, 0.3526, 0.7454], ["O", 0.7078, 0.595, 0.8745], ["Si", 0.4736, 0.9019, 0.8503], ["O", 0.0334, 0.2895, 0.9515], ["O", 0.9253, 0.1513, 0.1089], ["Si", 0.0128, 0.9914, 0.7315], ["O", 0.7596, 0.1872, 0.6025], ["O", 0.5386, 0.2865, 0.0025], ["O", 0.9278, 0.4764, 0.8943], ["O", 0.2818, 0.6261, 0.8899], ["O", 0.6301, 0.2015, 0.8182], ["O", 0.9843, 0.2109, 0.3158], ["N", 0.9055, 0.3883, 0.0998]]}, "structure_after_r2scan": {"lattice_angstrom": [[11.484, -0.106, 0.113], [-0.106, 12.315, 0.1], [0.113, 0.1, 11.86]], "sites_fractional": [["N", 0.4943, 0.6617, 0.4882], ["O", 0.3296, 0.9711, 0.8236], ["O", 0.6651, 0.6841, 0.6605], ["O", 0.8603, 0.2653, 0.9122], ["Si", 0.1672, 0.6477, 0.9654], ["Si", 0.6448, 0.7728, 0.1921], ["Hf", 0.6138, 0.2472, 0.506], ["Si", 0.7788, 0.4214, 0.1741], ["O", 0.4137, 0.1856, 0.8239], ["O", 0.2041, 0.5766, 0.6915], ["O", 0.2286, 0.9998, 0.3608], ["Si", 0.5699, 0.2536, 0.1437], ["O", 0.6497, 0.3971, 0.6178], ["O", 0.9005, 0.7761, 0.9933], ["Hf", 0.7979, 0.1798, 0.7623], ["Si", 0.3866, 0.7188, 0.8272], ["Hf", 0.523, 0.5119, 0.8672], ["O", 0.2689, 0.3156, 0.9255], ["O", 0.1711, 0.3973, 0.5721], ["Si", 0.1292, 0.7271, 0.2021], ["O", 0.2398, 0.576, 0.4692], ["Si", 0.9266, 0.2708, 0.0379], ["O", 0.731, 0.2309, 0.3937], ["Si", 0.7517, 0.6356, 0.7547], ["O", 0.447, 0.6162, 0.767], ["O", 0.3211, 0.4523, 0.308], ["Si", 0.2773, 0.2163, 0.8303], ["O", 0.8597, 0.0407, 0.4588], ["O", 0.5321, 0.5105, 0.2508], ["O", 0.8388, 0.3495, 0.7387], ["O", 0.706, 0.5672, 0.4623], ["O", 0.3662, 0.6624, 0.2922], ["O", 0.023, 0.2288, 0.5708], ["Si", 0.117, 0.2947, 0.6435], ["O", 0.6375, 0.8929, 0.1419], ["O", 0.5351, 0.3625, 0.8246], ["N", 0.0851, 0.6972, 0.8567], ["O", 0.175, 0.7273, 0.0739], ["O", 0.7789, 0.7383, 0.1916], ["Si", 0.3118, 0.9101, 0.3036], ["Si", 0.9484, 0.3618, 0.8398], ["Si", 0.7883, 0.4203, 0.6326], ["O", 0.1875, 0.1401, 0.909], ["Si", 0.895, 0.7219, 0.1176], ["N", 0.8231, 0.8046, 0.4925], ["O", 0.3849, 0.4717, 0.6082], ["O", 0.8489, 0.4007, 0.509], ["N", 0.5156, 0.3753, 0.4288], ["Si", 0.4538, 0.7266, 0.3744], ["O", 0.0467, 0.0218, 0.224], ["Si", 0.2693, 0.5705, 0.3358], ["Si", 0.0383, 0.1559, 0.2004], ["Si", 0.9019, 0.922, 0.4938], ["O", 0.1142, 0.5305, 0.0137], ["O", 0.1839, 0.8397, 0.2653], ["O", 0.3799, 0.9451, 0.1917], ["O", 0.9953, 0.7623, 0.2034], ["O", 0.5408, 0.9886, 0.7351], ["Si", 0.5021, 0.991, 0.6038], ["Hf", 0.6471, 0.7591, 0.5141], ["O", 0.9322, 0.5911, 0.4543], ["Si", 0.9751, 0.4977, 0.0268], ["O", 0.8224, 0.5447, 0.6683], ["Si", 0.2734, 0.9267, 0.7112], ["O", 0.0219, 0.9012, 0.4172], ["O", 0.8171, 0.4597, 0.2983], ["O", 0.3614, 0.954, 0.6061], ["O", 0.9429, 0.9246, 0.6239], ["Si", 0.5733, 0.5551, 0.128], ["O", 0.5861, 0.7679, 0.3204], ["N", 0.864, 0.7199, 0.7666], ["O", 0.707, 0.5168, 0.1114], ["Si", 0.4561, 0.4066, 0.3036], ["Si", 0.8262, 0.5108, 0.4222], ["O", 0.6948, 0.3141, 0.1644], ["O", 0.3851, 0.8418, 0.3902], ["Hf", 0.5369, 0.5055, 0.5311], ["O", 0.4936, 0.5117, 0.0283], ["N", 0.4744, 0.8104, 0.8724], ["O", 0.5076, 0.0154, 0.9535], ["O", 0.9208, 0.5966, 0.0948], ["Si", 0.1539, 0.693, 0.7256], ["Hf", 0.916, 0.6947, 0.583], ["Si", 0.171, 0.2407, 0.0015], ["Hf", 0.8893, 0.1984, 0.4565], ["Si", 0.2533, 0.5042, 0.586], ["Si", 0.1027, 0.9511, 0.3202], ["O", 0.9897, 0.8949, 0.8382], ["O", 0.576, 0.8986, 0.5397], ["O", 0.1452, 0.9735, 0.6965], ["O", 0.5772, 0.129, 0.1861], ["Si", 0.5314, 0.2396, 0.8753], ["O", 0.1555, 0.6154, 0.2686], ["O", 0.9366, 0.0855, 0.7612], ["Si", 0.9538, 0.7694, 0.8639], ["O", 0.5707, 0.6863, 0.1217], ["N", 0.1517, 0.2136, 0.1352], ["O", 0.2256, 0.2312, 0.7038], ["O", 0.075, 0.7356, 0.6249], ["O", 0.4651, 0.3111, 0.2116], ["Hf", 0.5215, 0.9997, 0.1133], ["O", 0.2725, 0.7816, 0.7339], ["O", 0.5255, 0.1099, 0.5447], ["O", 0.0529, 0.3495, 0.7525], ["O", 0.6831, 0.5676, 0.8517], ["Si", 0.4682, 0.9419, 0.8476], ["O", 0.0463, 0.3065, 0.9626], ["O", 0.9228, 0.1627, 0.112], ["Si", 0.0057, 0.9754, 0.7313], ["O", 0.7592, 0.2024, 0.6057], ["O", 0.5359, 0.2487, 0.0117], ["O", 0.9336, 0.4796, 0.8957], ["O", 0.2974, 0.6475, 0.913], ["O", 0.6449, 0.1752, 0.8317], ["O", 0.9899, 0.2026, 0.32], ["N", 0.9047, 0.3915, 0.1002]]}, "run_times": ["r²SCAN and HSE06 on the channel's crystal in our DFT code (4 atoms): 11 s on 16 vCPUs (Intel Xeon).", "melt, quench and vibrations of the glass with PET-MAD, 6 runs (116 atoms): 3,209 to 3,481 s each on 4 vCPUs (AMD EPYC).", "r²SCAN relaxation of the glass in our DFT code, 6 runs (116 atoms): 228 to 942 s each on 16 vCPUs (AMD EPYC, Intel Xeon).", "levels of the glass in our DFT code, once with HSE06 and twice with dielectric-dependent PBE0, 6 runs (116 atoms): 462 to 1,252 s each on 16 vCPUs (AMD EPYC, Intel Xeon).", "melt and quench of the insulator on the channel with PET-MAD, 10 runs (293 atoms): 1,314 to 7,135 s each on 16 vCPUs (AMD EPYC, Intel Xeon).", "r²SCAN relaxation of the stack in our DFT code, 10 runs (383 atoms): 347 to 635 s each on 16 vCPUs (AMD EPYC, Intel Xeon)."]}